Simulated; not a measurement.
{"formula": "Rh5B4", "space_group": "P6_3/mmc", "property": "electric field gradients and quadrupole couplings", "method": {"name": "r²SCAN", "program": "dft", "known_error": "In our tests on 74 crystals, 83 quadrupole couplings of various elements lay typically 10% from the measured ones, and within 25% four times in five, though small ones can be far off."}, "notes": ["The gradients are for atoms at rest. Vzz is the tensor's principal value of largest size. A coupling is the size of eQVzz/h, for the isotope's tabulated quadrupole moment Q (Stone, IAEA, INDC(NDS)-0833, 2021). A site's number counts its element's sites in the structure's order."], "caution": "Some of these results are doubtful; see the notes after them.", "values": {"sites": {"Rh1": {"Vzz_1e21_V_per_m2": -12.7, "asymmetry": 0.0}, "Rh2": {"Vzz_1e21_V_per_m2": -9.62, "asymmetry": 0.0}, "Rh3": {"Vzz_1e21_V_per_m2": -6.58, "asymmetry": 0.0}, "B1": {"Vzz_1e21_V_per_m2": 1.09, "asymmetry": 0.0, "Vzz_axis": "along c (towards a neighbouring B)", "isotope": "11B", "quadrupole_coupling_size_MHz": 1.06, "highest_NQR_line_MHz": 0.532}, "B2": {"Vzz_1e21_V_per_m2": 1.2, "asymmetry": 0.0, "Vzz_axis": "along c (towards a neighbouring B)", "isotope": "11B", "quadrupole_coupling_size_MHz": 1.17, "highest_NQR_line_MHz": 0.586}}}, "structure": {"cell": {"a": 3.318, "c": 20.298}, "sites": [["Rh", "2c", "1/3", "2/3", 0.25], ["Rh", "4e", 0, 0, 0.1476], ["Rh", "4f", "1/3", "2/3", 0.0474], ["B", "4f", "1/3", "2/3", 0.5859], ["B", "4f", "1/3", "2/3", 0.6963]], "relaxed_in": "r²SCAN", "starting_structure": "a measured one from the Crystallography Open Database"}, "ground_state": {"method": "r²SCAN", "program": "dft", "energy_above_hull_meV_per_atom": 0, "magnetic_order": "none"}, "notes_on_the_results": {"notes": ["By Löwdin's projections, B1's p orbital along the axis of Vzz holds 0.74 electrons, and the two across it 0.87 each on average; B2's p orbital along the axis of Vzz holds 0.68 electrons, and the two across it 0.88 each on average. These counts move charge from anions to cations, so they compare only between sites with like neighbours, and to about 0.03 electron. In our tests such counts followed large changes of a gradient, but not always those of about 10%.", "At Rh1, Rh2 and Rh3, a coarser mesh of k-points may change the gradient by up to a quarter, or by 0.04 × 10²¹ V/m² where it is small."]}, "run_times": {"this_property": ["r²SCAN single point with electric field gradients, 2 runs (18 atoms): 8 s (675 k-points) and 14 s (1,444 k-points) on 16 vCPUs (AMD EPYC).", "r²SCAN single point (18 atoms, 675 k-points): 10 s on 16 vCPUs (AMD EPYC).", "Together these used 8.5 vCPU-minutes."]}}